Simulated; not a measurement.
{"material": "amorphous Al₂O₃", "defect": "Pd in place of Al", "method": "These results are calculated by density functional theory, in the hybrid HSE06 unless a key names another functional. The film is modelled by 6 periodic cells, with no surface, which were chosen from 8 for a low energy and a wide gap. First the learned potential PET-MAD-S 1.6 quenched them from the melt at about 60 K/ps, with springs to keep hot anions from pairing. r²SCAN then aged each by keeping whichever of over 100 local disturbances lowered it, and r²SCAN+rVV10 relaxed it to zero stress. Plain r²SCAN then relaxed its atoms once more. Each site is a random Al atom of a cell. The film only relaxes about the defect, and isn't melted or annealed with it, so an impurity that was there during growth may be bonded otherwise. Our plane-wave PAW DFT code relaxed each charge at fixed volume and spin, first in r²SCAN (500 eV) from distorted starts and from the neighbouring charges' structures, and then in HSE06 (450 eV) from the best of those, at the k-point (¼, ¼, ¼), with Γ too for the band edges. Spin–orbit coupling and zero-point motion are left out. Charged cells have Kumagai and Oba's correction, and vertical levels that of Gake et al., both in our own code, with the film's dielectric constants from perturbation theory in r²SCAN, at Γ in one to three of its cells.", "known_error": "In our tests, mostly on vacancies, H and main-group guests in oxides and nitrides, a site's thermodynamic level in HSE06 moved by 0.05 eV in VASP at the same structures (root mean square), by 0.2 in a cell four times as large, and by 0.2 with 60% more starts, which moved a mean of six sites by 0.1. Most hardly moved, and a few by 1 eV or more. Those starts moved HSE06's vertical levels by 0.4 eV, and formation energies in both HSE06 and r²SCAN by 0.2, apart from two sites in Si₃N₄. Where we compared them, HSE06's gaps of such cells lay from about 1.5 eV under measured ones (SiO₂ and AlN) to about 1 over (Nb₂O₅), so whether a level near an edge is in a real film's gap isn't settled.", "check_against_measurements": "In HSE06, eleven vertical levels in amorphous oxides were 0.9 eV from measured absorption, photoemission and detrapping energies (root mean square), which misses our bar of 0.6, though an absorption also has the attraction that these leave out. The error in a change was 1.2 eV, against 2.1 for predicting none. HSE06's thermodynamic levels in two silicate glasses failed against redox potentials in melts: under 80% of pairs were in order, and changes were worse than predicting none. A melt compensates each charge and these cells don't, and the errors follow the defect's charge, by about 1 eV for each unit.", "definitions": "A level is the Fermi level at which two relaxed charges are equal in energy, whatever barrier lies between them. A vertical level keeps the atoms of its first charge, and has no attraction between electron and hole. Each method's edges are its own highest filled and lowest empty levels of the same cell with nothing added. They can be tail states, and they and the film's own traps can lie on the miscoordinated atoms that a fast quench leaves. U is the level at which a charge gains an electron less that at which it loses one. It is given only at sites where every carrier is on or beside the defect, and the spin on the Pd changes in both steps with no bond between anions made or broken, so its mean needn't be the difference of the mean levels. A carrier counts as spread if under about half of it lies in a sphere of 15 atoms' volume. So small a cell can't hold a shallow, hydrogen-like state. A state with no unpaired electron is spin-restricted. Each method has its own state of each charge, which is the lowest that it found, except that one with a spread carrier has to be 0.7 eV lower to count, and one with a carrier trapped elsewhere 0.5 eV. Charges that weren't tried can be lower, as the film itself can trap further carriers. A bond is any contact within 0.45 Å of the covalent radii's sum that no third atom bridges at over 80°. Formation energies have the Fermi level at the method's own valence edge, and exchange atoms with fcc Pd and fcc Al. They leave out what the glass itself gained, where undoing the defect shows a gain. If the Pd held all the change, its formal valence would be the charge plus 3.", "charges_tried": ["+1", "0", "−1", "−2", "−3"], "sites": 6, "levels": [{"charges": "+1/0", "above_valence_edge_in_hse06_ev": {"mean": 1.16, "standard_deviation": 0.34, "sites": 6}, "below_conduction_edge_in_hse06_ev": {"mean": 4.3, "standard_deviation": 0.28, "sites": 6}, "above_valence_edge_by_site_in_hse06_ev": [1.5, 0.99, 1.66, 0.84, 1.1, 0.87], "above_valence_edge_in_r2scan_ev": {"mean": 0.52, "standard_deviation": 0.33, "sites": 6}, "notes_on_hse06": ["At 1 of the 6 sites the spin changes on the atoms beside the Pd, and hardly on the Pd itself."]}, {"charges": "0/−1", "above_valence_edge_in_hse06_ev": {"mean": 2.16, "standard_deviation": 0.49, "sites": 6}, "below_conduction_edge_in_hse06_ev": {"mean": 3.3, "standard_deviation": 0.41, "sites": 6}, "above_valence_edge_by_site_in_hse06_ev": [2.94, 2.13, 2.38, 1.59, 1.69, 2.26], "above_valence_edge_in_r2scan_ev": {"mean": 1.55, "standard_deviation": 0.49, "sites": 6}}, {"charges": "−1/−2", "above_valence_edge_in_hse06_ev": {"mean": 3.65, "standard_deviation": 0.67, "sites": 6}, "below_conduction_edge_in_hse06_ev": {"mean": 1.81, "standard_deviation": 0.59, "sites": 6}, "above_valence_edge_by_site_in_hse06_ev": [4.55, 3.59, 3.91, 3.39, 2.55, 3.94], "above_valence_edge_in_r2scan_ev": {"mean": 2.8, "standard_deviation": 0.67, "sites": 6}}, {"charges": "−2/−3", "above_valence_edge_in_hse06_ev": {"mean": 4.53, "standard_deviation": 0.59, "sites": 6}, "below_conduction_edge_in_hse06_ev": {"mean": 0.93, "standard_deviation": 0.67, "sites": 6}, "above_valence_edge_by_site_in_hse06_ev": [4.18, 4.39, 4.07, 5.07, 4.02, 5.43], "above_valence_edge_in_r2scan_ev": {"mean": 3.6, "standard_deviation": 0.5, "sites": 6}, "notes_on_hse06": ["At 1 of the 6 sites it lies above the conduction edge, so charge −3 is at best metastable."]}, {"charges": "−1/−3", "above_valence_edge_in_hse06_ev": {"mean": 4.09, "standard_deviation": 0.47, "sites": 6}, "below_conduction_edge_in_hse06_ev": {"mean": 1.37, "standard_deviation": 0.47, "sites": 6}, "above_valence_edge_by_site_in_hse06_ev": [4.36, 3.99, 3.99, 4.23, 3.29, 4.68], "above_valence_edge_in_r2scan_ev": {"mean": 3.2, "standard_deviation": 0.46, "sites": 6}}], "vertical_levels": [{"from_charge": "+1", "to_charge": "0", "above_valence_edge_in_hse06_ev": {"mean": 2.65, "standard_deviation": 0.46, "sites": 6}, "below_conduction_edge_in_hse06_ev": {"mean": 2.82, "standard_deviation": 0.38, "sites": 6}, "above_valence_edge_by_site_in_hse06_ev": [2.91, 2.81, 3.25, 2.07, 2.67, 2.15]}, {"from_charge": "0", "to_charge": "+1", "above_valence_edge_in_hse06_ev": {"mean": -0.05, "standard_deviation": 0.25, "sites": 4}, "below_conduction_edge_in_hse06_ev": {"mean": 5.53, "standard_deviation": 0.13, "sites": 4}, "above_valence_edge_by_site_in_hse06_ev": [0.26, null, 0.05, -0.27, null, -0.24], "notes_on_hse06": ["At 2 of the 6 sites there is no value, as a carrier lay away from the defect, the orbital nearest the gap wasn't the defect's, the changed state wasn't found on it, or a calculation failed. The mean leaves such sites out.", "At 2 of the 6 sites it lies within the valence band."]}, {"from_charge": "0", "to_charge": "−1", "above_valence_edge_in_hse06_ev": {"mean": 3.81, "standard_deviation": 0.48, "sites": 6}, "below_conduction_edge_in_hse06_ev": {"mean": 1.65, "standard_deviation": 0.4, "sites": 6}, "above_valence_edge_by_site_in_hse06_ev": [4.45, 3.51, 4.11, 3.83, 3.07, 3.9]}, {"from_charge": "−1", "to_charge": "0", "above_valence_edge_in_hse06_ev": {"mean": 0.48, "standard_deviation": 0.54, "sites": 6}, "below_conduction_edge_in_hse06_ev": {"mean": 4.99, "standard_deviation": 0.41, "sites": 6}, "above_valence_edge_by_site_in_hse06_ev": [1.41, 0.36, 0.72, 0.25, 0.28, -0.16], "notes_on_hse06": ["At 1 of the 6 sites it lies within the valence band."]}, {"from_charge": "−1", "to_charge": "−2", "above_valence_edge_in_hse06_ev": {"mean": 5.42, "standard_deviation": 0.72, "sites": 6}, "below_conduction_edge_in_hse06_ev": {"mean": 0.04, "standard_deviation": 0.63, "sites": 6}, "above_valence_edge_by_site_in_hse06_ev": [6.59, 5.38, 5.6, 4.76, 4.58, 5.62], "notes_on_hse06": ["At 3 of the 6 sites it lies within the conduction band."]}, {"from_charge": "−2", "to_charge": "−1", "above_valence_edge_in_hse06_ev": {"mean": 2.0, "standard_deviation": 0.69, "sites": 6}, "below_conduction_edge_in_hse06_ev": {"mean": 3.46, "standard_deviation": 0.62, "sites": 6}, "above_valence_edge_by_site_in_hse06_ev": [2.51, 2.17, 2.31, 2.03, 0.63, 2.34]}, {"from_charge": "−2", "to_charge": "−3", "above_valence_edge_in_hse06_ev": {"mean": 6.52, "standard_deviation": 0.63, "sites": 6}, "below_conduction_edge_in_hse06_ev": {"mean": -1.06, "standard_deviation": 0.61, "sites": 6}, "above_valence_edge_by_site_in_hse06_ev": [6.64, 6.57, 6.92, 6.5, 5.35, 7.16], "notes_on_hse06": ["At all 6 sites it lies within the conduction band."]}, {"from_charge": "−3", "to_charge": "−2", "above_valence_edge_in_hse06_ev": {"mean": 3.01, "standard_deviation": 0.43, "sites": 6}, "below_conduction_edge_in_hse06_ev": {"mean": 2.45, "standard_deviation": 0.46, "sites": 6}, "above_valence_edge_by_site_in_hse06_ev": [2.97, 2.98, 2.69, 3.7, 2.47, 3.24]}], "u_by_charge_in_hse06_ev": {"0": {"mean": 1.09, "standard_deviation": 0.34, "sites": 5}, "−1": {"mean": 1.49, "standard_deviation": 0.33, "sites": 6}, "−2": {"mean": 0.87, "standard_deviation": 0.83, "sites": 6}}, "states_in_hse06": [{"charge": "+1", "sites_by_where_its_carriers_lie": {"on or beside the defect": 6}, "sites_where_it_is_the_lowest_of_the_charges_tried_somewhere_in_the_gap": 6, "sites_by_unpaired_electrons": {"0": 5, "2": 1}, "sites_by_element_with_most_spin": {"Pd": 1}, "spin_on_the_added_Pd_where_the_state_has_unpaired_electrons": {"mean": 0.67, "sites": 1}, "bonds_of_the_added_Pd": {"O": {"mean_number": 5.3, "mean_length_angstrom": 2.0}}, "formation_energy_in_r2scan_ev": {"mean": 7.68, "standard_deviation": 0.73, "sites": 6}}, {"charge": "0", "sites_by_where_its_carriers_lie": {"on or beside the defect": 6}, "sites_where_it_is_the_lowest_of_the_charges_tried_somewhere_in_the_gap": 6, "sites_by_unpaired_electrons": {"1": 6}, "sites_by_element_with_most_spin": {"Pd": 6}, "spin_on_the_added_Pd_where_the_state_has_unpaired_electrons": {"mean": 0.61, "standard_deviation": 0.02, "sites": 6}, "bonds_of_the_added_Pd": {"O": {"mean_number": 4.7, "mean_length_angstrom": 2.02}}, "formation_energy_in_r2scan_ev": {"mean": 8.2, "standard_deviation": 0.49, "sites": 6}}, {"charge": "−1", "sites_by_where_its_carriers_lie": {"on or beside the defect": 6}, "sites_where_it_is_the_lowest_of_the_charges_tried_somewhere_in_the_gap": 6, "sites_by_unpaired_electrons": {"0": 6}, "bonds_of_the_added_Pd": {"O": {"mean_number": 4.3, "mean_length_angstrom": 2.1}}, "formation_energy_in_r2scan_ev": {"mean": 9.75, "standard_deviation": 0.49, "sites": 6}}, {"charge": "−2", "sites_by_where_its_carriers_lie": {"on or beside the defect": 6}, "sites_where_it_is_the_lowest_of_the_charges_tried_somewhere_in_the_gap": 5, "sites_by_unpaired_electrons": {"1": 6}, "sites_by_element_with_most_spin": {"Pd": 6}, "spin_on_the_added_Pd_where_the_state_has_unpaired_electrons": {"mean": 0.76, "standard_deviation": 0.02, "sites": 6}, "bonds_of_the_added_Pd": {"O": {"mean_number": 3.7, "mean_length_angstrom": 2.22}}, "formation_energy_in_r2scan_ev": {"mean": 12.55, "standard_deviation": 1.09, "sites": 6}}, {"charge": "−3", "sites_by_where_its_carriers_lie": {"on or beside the defect": 6}, "sites_where_it_is_the_lowest_of_the_charges_tried_somewhere_in_the_gap": 5, "sites_by_unpaired_electrons": {"0": 6}, "bonds_of_the_added_Pd": {"O": {"mean_number": 2.5, "mean_length_angstrom": 2.16}, "Al": {"mean_number": 1.5, "mean_length_angstrom": 2.65}}, "formation_energy_in_r2scan_ev": {"mean": 16.15, "standard_deviation": 1.33, "sites": 6}}], "film": {"cells": 6, "atoms_in_a_cell": {"Al": 44, "O": 66}, "atoms_of_all_its_cells_by_number_of_bonds_in_r2scan": {"Al": {"4": 123, "5": 122, "6": 19}, "O": {"2": 13, "3": 342, "4": 41}}, "density_in_r2scan_rvv10_g_per_cm3": 3.18, "static_dielectric_constant_in_r2scan": 7.95, "electronic_dielectric_constant_in_r2scan": 2.79, "gap_in_hse06_ev": 5.46, "gap_in_r2scan_ev": 4.36, "cells_found_to_trap_one_hole_stably_with_nothing_added_in_hse06": "6 of 6", "level_of_that_hole_above_valence_edge_in_hse06_ev": {"mean": 0.62, "standard_deviation": 0.25, "sites": 6}, "cells_found_to_trap_one_electron_stably_with_nothing_added_in_hse06": "0 of 6"}, "run_times": ["a batch of r²SCAN relaxations in our DFT code, 187 runs (110 atoms): 11 to 443 s each on 16 vCPUs (AMD EPYC, Intel Xeon).", "a batch of r²SCAN single points in our DFT code, 6 runs (110 atoms): 9 to 12 s each on 16 vCPUs (AMD EPYC).", "a batch of HSE06 relaxations in our DFT code, 51 runs (110 atoms): 45 to 751 s each on 16 vCPUs (AMD EPYC).", "a batch of HSE06 single points in our DFT code, 12 runs (110 atoms): 19 to 1,441 s each on 16 vCPUs (AMD EPYC, Intel Xeon)."]}